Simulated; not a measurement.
{"formula": "Sr2AgSn", "space_group": "P4/mmm", "property": "Bader charges", "method": {"name": "r²SCAN, with Bader's analysis of the density", "program": "our DFT code", "known_error": "In our tests on over 100 crystals, our DFT code's and VASP's mean charges of an element differed by 0.01 e in the median, and by about 0.3 e at most, in perchlorates, where our DFT code's match a calculation with all the electrons."}, "notes": ["A Bader charge is not an oxidation state: in a salt it's usually smaller, and in an alloy it also counts how the atoms share the space.", "Our own script averages the atoms' charges, and gives any maximum of the density on a bond between two like atoms of a non-metal or metalloid to those atoms.", "Electrons between the atoms, as in an electride, count as an atom's unless the density has a maximum there.", "The values leave out spin–orbit coupling."], "structure": {"cell": {"a": 3.862, "c": 8.362}, "sites": [["Sr", "2g", 0, 0, 0.2417], ["Ag", "1c", 0.5, 0.5, 0], ["Sn", "1d", 0.5, 0.5, 0.5]], "relaxed_in": "r²SCAN", "starting_structure": "a calculated one from the Alexandria database"}, "values": {"mean_charges_e": {"Sr": 1.31, "Ag": -1.19, "Sn": -1.43}, "mean_basin_volumes_Å3": {"Sr": 21.2, "Ag": 37.5, "Sn": 44.8}}, "ground_state": {"method": "r²SCAN", "program": "our DFT code", "energy_above_hull_meV_per_atom": 114, "magnetic_order": "none"}, "notes_on_the_results": {"notes": ["The remaining notes are on the crystal's structure and ground state.", "Another structure of this formula, one built by analogy with a form of Ca₂AgSn, in space group Fm-3m, lies 49 meV per atom below the crystal."]}, "run_times": {"this_property": ["Our DFT code, r²SCAN single point with Bader charges (4 atoms, 1,690 k-points): 30 s on 4 vCPUs (Intel Xeon)."]}}